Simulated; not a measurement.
{"formula": "Y2Pd4CuSb3", "space_group": "P-4m2", "property": "electric field gradients and quadrupole couplings", "method": {"name": "r²SCAN", "program": "our DFT code", "known_error": "In our tests on 74 crystals, 83 quadrupole couplings of various elements lay typically 10% from the measured ones, and within 25% four times in five, though small ones can be far off."}, "notes": ["The gradients are for atoms at rest. Vzz is the tensor's principal value of largest size. A coupling is the size of eQVzz/h, for the isotope's tabulated quadrupole moment Q (Stone, IAEA, INDC(NDS)-0833, 2021). A site's number counts its element's sites in the structure's order.", "Spin–orbit coupling is left out, which can move the gradients at and beside Sb. In our tests it moved some heavy elements' by next to nothing, and Bi's in Bi₂Se₃ by over half."], "caution": "Some of these results are doubtful; see the notes after them.", "structure": {"cell": {"a": 4.333, "c": 10.915}, "sites": [["Y", "2g", 0, 0.5, 0.2519], ["Pd", "1a", 0, 0, 0], ["Pd", "1b", 0.5, 0.5, 0], ["Pd", "2g", 0, 0.5, 0.6286], ["Cu", "1c", 0.5, 0.5, 0.5], ["Sb", "1d", 0, 0, 0.5], ["Sb", "2g", 0, 0.5, 0.86]], "relaxed_in": "r²SCAN", "starting_structure": "a guess, made by putting other elements into a known structure and scaling its cell"}, "values": {"sites": {"Y": {"Vzz_1e21_V_per_m2": 2.51, "asymmetry": 0.8}, "Pd1": {"Vzz_1e21_V_per_m2": 1.63, "asymmetry": 0.0, "isotope": "105Pd", "quadrupole_coupling_size_MHz": 26.0, "highest_NQR_line_MHz": 7.8}, "Pd2": {"Vzz_1e21_V_per_m2": 1.27, "asymmetry": 0.0, "isotope": "105Pd", "quadrupole_coupling_size_MHz": 20.3, "highest_NQR_line_MHz": 6.09}, "Pd3": {"Vzz_1e21_V_per_m2": 2.5, "asymmetry": 0.17, "isotope": "105Pd", "quadrupole_coupling_size_MHz": 40.0, "highest_NQR_line_MHz": 11.9}, "Cu": {"Vzz_1e21_V_per_m2": 1.34, "asymmetry": 0.0, "Vzz_axis": "along c", "isotope": "63Cu", "quadrupole_coupling_size_MHz": 7.14, "highest_NQR_line_MHz": 3.57}, "Sb1": {"Vzz_1e21_V_per_m2": null}, "Sb2": {"Vzz_1e21_V_per_m2": -3.41, "asymmetry": 0.2, "isotope": "121Sb", "quadrupole_coupling_size_MHz": 44.8, "highest_NQR_line_MHz": 13.3}}}, "ground_state": {"method": "r²SCAN", "program": "our DFT code", "energy_above_hull_meV_per_atom": 124, "magnetic_order": "none"}, "notes_on_the_results": {"notes": ["In 10²¹ V/m², Vzz comes out as −0.39 (asymmetry 0.00) at Sb1. That isn't given as a value, since it changes much with the k-points.", "By Löwdin's projections, Cu's d orbitals hold 9.80 electrons, and dxy + dx²−y² − (dxz + dyz)/2 − dz² is 0.00, with z along the axis of Vzz. These counts move charge from anions to cations, so they compare only between sites with like neighbours, and to about 0.03 electron. A positive imbalance makes Vzz more positive, but uneven p orbitals, which aren't counted, often outweigh it.", "The gradient at Pd1, Pd2 and Pd3 is what is left of large parts that cancel. In our repeats of gradients over 0.3 × 10²¹ V/m² that passed our other checks, our DFT code's and VASP's sizes differed by over a quarter at 3 of 36 sites of Pd and 12 of 55 of Pt.", "At Y, Pd1, Pd2, Pd3 and Sb2, a coarser mesh of k-points may change the gradient by up to a quarter, or by 0.04 × 10²¹ V/m² where it is small."]}, "run_times": {"this_property": ["Our DFT code, r²SCAN single point with electric field gradients, 2 runs (10 atoms): 15 s (968 k-points) and 33 s (1,960 k-points) on 16 vCPUs (AMD EPYC).", "Our DFT code, r²SCAN single point (10 atoms, 432 k-points): 64 s on 4 vCPUs (Intel Xeon).", "Together these used 17 vCPU-minutes."]}}